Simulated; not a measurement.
{"formula": "CuAlS2", "space_group": "I-42d", "property": "the elastic constants, and the bulk, shear and Young's moduli", "method": {"name": "small strains, starting from the crystal as relaxed in revPBE", "program": "our DFT code", "run_in": "revPBE", "as_run": ["Our DFT code strained the relaxed crystal, in revPBE."], "in_general": "The cell is strained slightly along each independent direction, its atoms are relaxed, and the elastic constants are read from the stresses, in the ground state's own method and magnetic order. The moduli are Hill's means for a dense polycrystal at 0 K. They say how a perfect crystal gives at first, and nothing of when it yields or breaks. Our DFT code, VASP or ABINIT gives the forces and stresses, and our own scripts fit the constants to them. Outside our DFT code they also relax the atoms, and they correct VASP's stress for its cutoff."}, "notes": ["Our DFT code strained the relaxed crystal, in revPBE."], "values": {"bulk_modulus_in_GPa": 74, "shear_modulus_in_GPa": 35, "Young's_modulus_in_GPa": 90}, "structure": {"cell": {"a": 5.379, "c": 10.624}, "sites": [["Cu", "4a", 0, 0, 0], ["Al", "4b", 0, 0, 0.5], ["S", "8d", 0.2583, 0.25, 0.125]], "relaxed_in": "revPBE", "starting_structure": "a measured one from the Crystallography Open Database"}, "notes_on_the_results": {"notes": ["Elastic constants in GPa (atoms relaxed under strains of about 1%, x along a and y in the plane of a and b): C₁₁ = 101, C₁₂ = 56.9, C₁₃ = 60.4, C₃₃ = 106, C₄₄ = 47.4, C₆₆ = 46.5.", "A polycrystal, by Hill's mean: bulk modulus 73.7 GPa, shear modulus 34.6 GPa, Young's modulus 89.8 GPa, Poisson's ratio 0.30."]}, "run_times": {"this_calculation": ["Our DFT code, revPBE relaxation in a fixed cell for the elastic constants, 4 runs (8 atoms, 147 k-points): from 26 s (6 steps) to 34 s (5 steps) on 4 vCPUs, summing to 2.0 min."]}}